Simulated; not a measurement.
{"formula": "RbK(OH)Cl", "space_group": "P2_1/m", "property": "electric field gradients and quadrupole couplings", "method": {"name": "r²SCAN", "program": "dft", "known_error": "In our tests on 74 crystals, 83 quadrupole couplings of various elements lay typically 10% from the measured ones, and within 25% four times in five, though small ones can be far off."}, "notes": ["The gradients are for atoms at rest. Vzz is the tensor's principal value of largest size. A coupling is the size of eQVzz/h, for the isotope's tabulated quadrupole moment Q (Stone, IAEA, INDC(NDS)-0833, 2021).", "Our tests had no ²H. Where water or a CH₃, NH₃ or NH₄ group turns, a measured coupling is an average, and can be far smaller.", "The remaining notes are on the crystal's structure and ground state.", "The gap in r²SCAN is typically 20 to 30% too narrow, by our tests."], "structure": {"cell": {"a": 6.412, "b": 4.323, "c": 8.399, "beta": 106.09}, "sites": [["Rb", "2e", 0.2298, 0.25, 0.4534], ["K", "2e", 0.2106, 0.25, 0.8863], ["O", "2e", 0.7979, 0.25, 0.3234], ["H", "2e", 0.6432, 0.25, 0.2735], ["Cl", "2e", 0.6892, 0.25, 0.8242]], "relaxed_in": "r²SCAN", "starting_structure": "a calculated one from the Open Quantum Materials Database"}, "values": {"sites": {"Rb": {"Vzz_1e21_V_per_m2": 2.83, "asymmetry": 0.23, "isotope": "87Rb", "quadrupole_coupling_size_MHz": 9.15, "highest_NQR_line_MHz": 4.61}, "K": {"Vzz_1e21_V_per_m2": 1.93, "asymmetry": 0.8, "isotope": "39K", "quadrupole_coupling_size_MHz": 2.82, "highest_NQR_line_MHz": 1.55}, "O": {"Vzz_1e21_V_per_m2": 14.5, "asymmetry": 0.05, "isotope": "17O", "quadrupole_coupling_size_MHz": 8.95, "highest_NQR_line_MHz": 2.68}, "H": {"Vzz_1e21_V_per_m2": 4.62, "asymmetry": 0.01, "isotope": "2H", "quadrupole_coupling_size_MHz": 0.32, "highest_NQR_line_MHz": 0.24}, "Cl": {"Vzz_1e21_V_per_m2": -0.52, "asymmetry": 0.48, "Vzz_axis": "along b", "isotope": "35Cl", "quadrupole_coupling_size_MHz": 1.03, "highest_NQR_line_MHz": 0.534}}}, "ground_state": {"method": "r²SCAN", "program": "dft", "energy_above_hull_meV_per_atom": 19, "magnetic_order": "none"}, "notes_on_the_results": {"notes": ["By Löwdin's projections, Cl's p orbital along the axis of Vzz holds 1.94 electrons, and the two across it 1.93 each on average. These counts move charge from anions to cations, so they compare only between sites with like neighbours, and to about 0.03 electron. In our tests an imbalance of under 0.2 electron followed the gradient poorly."]}, "run_times": {"this_property": ["r²SCAN single point with electric field gradients (10 atoms, 168 k-points): 13 s on 4 vCPUs (Intel Xeon).", "r²SCAN single point (10 atoms, 168 k-points): 22 s on 4 vCPUs (Intel Xeon).", "Together these used 2.3 vCPU-minutes."]}}